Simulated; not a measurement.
{"formula": "MnCo3Ga4", "space_group": "P4/mmm", "property": "surface energy and work function", "of": {"face": "(1 0 0)", "termination": "half a plane of Ga, with MnCo3 at 1.44 Å beneath it as cut"}, "method": {"name": "r²SCAN on a slab", "program": "dft", "known_error": "In our r²SCAN tests on four faces of Fe and Ni, work functions were 0.25 to 1.0 eV too low, and Fe's mean surface energy matched measurement; other magnets' are untested."}, "notes": ["The slab was started in the crystal's magnetic order, and no other was tried at the face.", "The surface stress is rough: in our test on one face of a metal, it went from 0.8 to 1.9 N/m with the mesh and the thickness.", "The moments are sizes, for each element's outermost atoms, however deep those lie. Each is within a sphere whose radius is about 0.4 of its atom's shortest bond, so a change in that bond at the face changes the value by that alone.", "The cut leaves half of one plane on each side, and a face that ends in a whole plane can have very different values.", "The cut breaks 35.5 Co–Ga (2.46 to 2.48 Å), 20.7 Ga–Ga (2.79 to 2.89 Å), 11.8 Mn–Ga (2.63 Å), 8.9 Co–Co (2.89 Å) and 3.0 Mn–Mn (2.89 Å) bonds per nm², for the two new faces together.", "The slab is bare and stoichiometric. A learned potential (PET-OMat) chose its cut and starting positions, from which r²SCAN relaxed it. A reconstruction may have been missed, and no other thickness was tried.", "The remaining notes are on the crystal's structure and ground state.", "r²SCAN puts the magnetic metals Cr, Fe and Co too low in energy beside many of their compounds, so one that has been made can seem unstable, most of all where that element is among its competing phases.", "r²SCAN can give a metal moments that are too large, or that the real one lacks, and can choose the wrong order."], "values": {"surface_energy_J_per_m2": 1.97, "work_function_eV": 4.43, "tensile_surface_stress_averaged_over_directions_N_per_m": 2.0, "outer_atoms_move_out_from_slab_middle_A": {"Ga": {"least": -0.18, "greatest": -0.05}}, "moment_within_spheres_of_topmost_atoms_μB": {"Mn": 3.77, "Co": 1.12}, "their_moment_within_spheres_in_the_crystal_μB": {"Mn": 3.19, "Co": 0.8}}, "structure": {"cell": {"a": 2.887, "c": 11.696}, "sites": [["Mn", "1a", 0, 0, 0], ["Co", "1b", 0, 0, 0.5], ["Co", "2g", 0, 0, 0.2593], ["Ga", "2h", 0.5, 0.5, 0.1417], ["Ga", "2h", 0.5, 0.5, 0.3801]], "relaxed_in": "r²SCAN", "starting_structure": "a calculated one from the Alexandria database", "slab": {"atoms": 32, "thickness_A": 11.5, "surface_cell": {"a": 2.89, "b": 11.7, "gamma": 90.0}}}, "ground_state": {"method": "r²SCAN", "program": "dft", "energy_above_hull_meV_per_atom": 39, "magnetic_order": "ferrimagnetic"}, "notes_on_the_results": {"notes": ["Another cut of this face gives 2.0 J/m², as the mean of its two sides."]}, "run_times": {"this_property": ["The learned potential PET-OMat, first guess at the structure, which DFT may not use (8 atoms): 10 s on 4 vCPUs (AMD EPYC).", "The learned potential PET-OMat, screening and relaxations of candidate slabs, 3 runs (at most 96 atoms): from 18 s (1 face) to 2.6 min (15 faces) on 16 vCPUs, summing to 3.3 min.", "r²SCAN relaxation in a fixed cell, 5 runs (spin-polarised, cell with vacuum): from 15 s (8 atoms, 169 k-points, 4 steps) to 4.1 min (48 atoms, 39 k-points, 6 steps) on 16 vCPUs (Intel Xeon), summing to 11 min.", "r²SCAN single point, 3 runs (spin-polarised): from 3 s (8 atoms, 2,166 k-points) to 10 s (48 atoms, 76 k-points, cell with vacuum) on one H100 GPU, summing to 18 s.", "r²SCAN single point, 2 runs (8 atoms, spin-polarised): 48 s (361 k-points, cell with vacuum) and 2.6 min (2,432 k-points) on 4 vCPUs (Intel Xeon).", "r²SCAN single point, 4 runs (spin-polarised): from 30 s (8 atoms, 2,185 k-points) to 4.0 min (32 atoms, 95 k-points, cell with vacuum) on 16 vCPUs (Intel Xeon), summing to 8.2 min.", "Together these used 6.2 vCPU-hours and 18 s of an H100.", "These runs were for 5 cuts of its faces together."]}}